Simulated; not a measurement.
{"formula": "CsAgCoCl4", "space_group": "P2_1/m", "property": "orbital make-up of the electronic states", "method": {"name": "r²SCAN+U+rVV10 (U = 2.3 eV on Co), with Löwdin's projections of the states", "program": "our DFT code", "known_error": "In our tests on eleven compounds of Cr to Ni, VASP's U, which acts on other orbitals than our DFT code's, gave the d states 1 to 9 points more of the valence edge, in one made the lowest empty state another band's, and moved the d states' centre up by up to 0.4 eV and the anion's p down by up to 0.6 in the five where those were compared, while another choice of orbitals often changes a share by 10 to 60% of itself."}, "notes": ["Our DFT code projects the states on free atoms' orbitals, made orthogonal by Löwdin's method, and our own script averages over energy, so counts and shares are approximate.", "A shell's centre is the mean energy of the middle 80% of its filled states, over all its element's atoms, and its marks are the means around their 10% and 90% points. Its count includes its share of the bonds, so a formally empty shell has one too.", "Energies are from the valence-band top, and states are counted down to −12 eV, or −17 for Cs 5p and Cl 3p. A shell may have gaps between its marks, so its centre is a mean and needn't be a level. Weight in a distant band can pull a mark far out, and the centre too.", "The U lowers the filled states of the shell that it acts on and raises the empty ones, so these figures depend on its size.", "The shares of the highest filled and the lowest empty state are means over any states that are degenerate with them. Those within 0.3 eV can differ, since a flatter band nearby can outweigh that state.", "The rest of the states lies in shells that aren't named, such as most elements' outer s, or in no orbital, as between the atoms. Most metals' empty p shells aren't projected on, so their neighbours' counts and shares take in part of that weight.", "The empty d shell of Cs isn't projected on, so the other atoms' shares take in part of that weight.", "These states are calculated without spin–orbit coupling, which would split Cs 5p.", "The remaining notes are on the crystal's structure and ground state.", "In our tests on five chlorides and bromides, the gap in r²SCAN with a U was up to 1.5 eV too narrow.", "r²SCAN+U+rVV10 can choose the wrong magnetic order, or give one to a crystal that really has none."], "caution": "The crystal's structure or ground state is in some doubt; see the notes after the results.", "structure": {"cell": {"a": 5.992, "b": 7.109, "c": 9.255, "beta": 106.09}, "sites": [["Cs", "2e", 0.2335, 0.25, 0.4076], ["Ag", "2e", 0.6325, 0.25, 0.9831], ["Co", "2e", 0.1389, 0.25, 0.8069], ["Cl", "2e", 0.0727, 0.25, 0.0345], ["Cl", "2e", 0.8139, 0.25, 0.6121], ["Cl", "4f", 0.3665, -0.0012, 0.784]], "relaxed_in": "r²SCAN+U+rVV10 (U = 2.3 eV on Co)", "starting_structure": "a calculated one from the Alexandria database"}, "values": {"filled_shells": {"Cs 5p": {"electrons_per_atom": 6.0, "centre_eV": -6.93, "lower_mark_eV": -7.0, "upper_mark_eV": -6.5}, "Ag 4d": {"electrons_per_atom": 9.9, "centre_eV": -1.61, "lower_mark_eV": -3.2, "upper_mark_eV": -0.3}, "Co 3d": {"electrons_per_atom": 7.2, "centre_eV": -3.25, "lower_mark_eV": -5.0, "upper_mark_eV": -0.9}, "Cl 3p": {"electrons_per_atom": 5.6, "centre_eV": -2.36, "lower_mark_eV": -4.1, "upper_mark_eV": -0.7}}, "shares_within_0.3_eV_of_the_valence_band_top_percent": {"Cl 3p": 49, "Ag 4d": 41, "Co 3d": 9, "the rest": 1}, "shares_within_0.3_eV_of_the_conduction_band_bottom_percent": {"Co 3d": 80, "Cl 3p": 11, "Ag 4d": 1, "the rest": 8}, "shares_of_the_highest_filled_state_percent": {"Cl 3p": 49, "Ag 4d": 38, "Co 3d": 12, "the rest": 1}, "shares_of_the_lowest_empty_state_percent": {"Co 3d": 75, "Cl 3p": 11, "Ag 4d": 1, "the rest": 13}}, "ground_state": {"method": "r²SCAN+U+rVV10", "program": "our DFT code", "energy_above_hull_meV_per_atom": 42, "magnetic_order": "antiferromagnetic"}, "notes_on_the_results": {"notes": ["The highest energy at which Cs 5p holds most of the states is −6.77 eV, and the next band begins 1.65 eV above that.", "The remaining notes are on the crystal's structure and ground state.", "The electrons with a U may settle in several states, and this is the lowest that a search found in this cell."]}, "run_times": {"this_property": ["Our DFT code, r²SCAN+U+rVV10 single point with density of states (28 atoms, 3×3×3 k-mesh, 7×7×7 k-mesh for the density of states, spin-polarised): 13 min on 16 vCPUs (Intel Xeon)."]}}